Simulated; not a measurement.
{"material": "amorphous Si₆₄Ba₃₆ oxynitride with 49% N", "family": "silicate glasses and oxynitrides", "design": {"base": "Si", "second": "Ba", "second_percent": 36, "third": null, "third_percent": 0, "fourth": null, "fourth_percent": 0, "nitrogen": 49}, "nominal_atomic_percent": {"Ba": 15.54, "N": 27.85, "O": 28.99, "Si": 27.62}, "method": "One cell of this glass, which learned potentials quenched from the melt and DFT then relaxed. One cell's values scatter about the glass's. Springs kept the hot anions from pairing. So fast a quench leaves more disorder than a real glass has, and the composition may really crystallise or unmix. VASP then calculated the cells in r²SCAN+rVV10 at one k-point, without spin. A cell counts as relaxed if no force is over 0.15 eV/Å. A learned potential proposes how the ions follow a strain or a field, and directions in which it slides are pinned. That can leave one cell's modulus a fifth too high. The moduli are Voigt's averages, an upper bound. Neighbours are counted within 1.32 times the cation's usual distance to its three nearest anions, and their means are over the cations. The mean bond length averages each kind of bond's median. The formation energy is from the elements' crystals and molecules, whose runs had their own cutoff and k-meshes, with no correction. The electrons' responses are plain r²SCAN's. The spectrum is of independent electrons on a finer mesh, with the empty bands raised by HSE06's shift. Tauc's line is fitted where α is 30,000 to 200,000 per cm, and no gap is given where it ends well below the cells' lowest transitions. The index is at 633 nm, from ε∞ in a finite field, with that spectrum's dispersion.", "check_against_measurements": {"summary": "Against measurements on dense films and bulk glasses of oxides and oxynitrides, this method's mean error, and its root-mean-square error in a change, were: density 1% low and 5% (45 cases); Young's modulus 18% low and 21% (29 cases); index 1% high and 3% (34 cases); dielectric constant κ 3% low and 37% (76 cases); Tauc gap 13% low and 23% (31 cases, and 1 with no value). Over amorphous materials of all sorts, they were 1% high and 2% for 50 bond lengths, and 1% high and 13% for 53 coordination numbers. No formation energy or thermal conductivity was compared.", "properties": {"density": {"bar": "met", "least_change_taken_as_resolved": "12%"}, "Young's modulus": {"bar": "missed, with an error in a change of 21% (23% among films), against a bar of 11% and 64% for predicting no change", "least_change_taken_as_resolved": "26%"}, "refractive index": {"bar": "missed, with an error in a change of 4.1% among films, against a bar of 3.5% and 19% for predicting no change", "least_change_taken_as_resolved": "7%"}, "dielectric constant κ": {"bar": "missed, with an error in a change of 37% (45% among films), against a bar of 15% and 90% for predicting no change", "least_change_taken_as_resolved": "57%"}, "Tauc gap": {"bar": "missed, with an error in a change of 23%, against a bar of 9% and 39% for predicting no change", "least_change_taken_as_resolved": "26%"}, "mean bond length": {"bar": "missed, with an error in a change of 2.7% among films, against a bar of 2% and 22% for predicting no change", "least_change_taken_as_resolved": "4%"}, "mean coordination number": {"bar": "missed, with an error in a change of 13% (15% among films), against a bar of 10% and 69% for predicting no change", "least_change_taken_as_resolved": "17%"}}}, "atoms_in_the_cell": {"Ba": 15, "N": 28, "O": 29, "Si": 28}, "density_g_per_cm3": 3.946, "youngs_modulus_gpa": 82.097, "mean_coordination": 5.0, "mean_bond_length_angstrom": 2.231, "formation_energy_ev_per_atom": -2.166, "static_dielectric_constant": 10.587, "refractive_index": 1.826, "tauc_gap_ev": 4.611, "bulk_modulus_gpa": 68.054, "shear_modulus_gpa": 31.601, "electronic_dielectric_constant": 3.247, "hse06_gap_between_levels_at_gamma_ev": 3.987, "failures": [], "structure_from_the_learned_potential": {"cubic_cell_side_angstrom": 11.603, "positions_angstrom": {"Ba": [[9.656, 1.574, 10.185], [0.577, 9.428, 4.699], [4.561, 6.018, 9.78], [4.824, 10.711, 7.102], [6.473, 9.101, 11.437], [11.335, 11.129, 1.147], [7.38, 3.551, 7.575], [1.783, 4.404, 4.218], [4.454, 6.694, 1.763], [8.078, 5.167, 11.326], [5.541, 6.696, 5.985], [3.903, 0.844, 0.63], [8.734, 0.531, 5.174], [7.388, 0.77, 1.62], [1.305, 3.972, 11.465]], "N": [[2.9, 0.96, 8.026], [1.262, 6.928, 5.256], [1.274, 7.799, 11.535], [9.642, 3.155, 5.807], [2.148, 9.958, 9.672], [0.454, 1.938, 6.926], [11.229, 8.581, 2.178], [0.658, 5.928, 1.999], [11.186, 8.6, 9.378], [6.891, 10.456, 3.656], [2.028, 1.245, 10.398], [0.096, 5.978, 7.271], [3.38, 2.038, 3.173], [7.816, 7.598, 4.138], [4.616, 9.75, 2.259], [0.499, 11.056, 8.257], [7.994, 4.649, 4.115], [6.058, 2.877, 2.367], [3.052, 5.994, 7.296], [2.827, 3.757, 9.064], [10.475, 3.766, 2.921], [10.592, 5.546, 4.486], [9.758, 1.199, 7.669], [7.796, 8.218, 6.838], [10.311, 3.812, 8.535], [9.979, 7.785, 11.402], [9.41, 6.361, 2.125], [8.479, 9.092, 1.772]], "O": [[7.206, 2.579, 9.948], [2.249, 8.299, 2.464], [4.586, 11.494, 4.451], [3.906, 8.318, 11.066], [8.853, 2.885, 0.876], [9.757, 1.106, 2.628], [1.564, 8.405, 7.517], [2.392, 10.163, 0.701], [8.327, 8.63, 9.445], [6.711, 6.566, 8.593], [4.626, 1.976, 10.012], [10.279, 7.782, 5.833], [2.345, 11.025, 3.13], [9.274, 6.334, 8.528], [5.02, 4.305, 7.415], [11.378, 2.177, 0.828], [10.958, 11.186, 5.824], [9.144, 9.584, 4.577], [2.8, 3.231, 6.386], [6.745, 5.706, 2.391], [3.583, 4.129, 1.582], [11.448, 5.878, 9.998], [6.238, 0.827, 8.198], [6.248, 0.214, 10.898], [9.665, 10.552, 10.782], [4.856, 8.985, 4.967], [6.12, 6.616, 11.566], [2.345, 0.774, 5.4], [4.966, 4.495, 3.88]], "Si": [[0.857, 9.406, 8.608], [10.487, 2.724, 7.227], [2.481, 9.013, 11.062], [10.684, 5.439, 8.52], [8.037, 7.436, 8.288], [5.279, 10.059, 3.822], [3.122, 2.139, 9.349], [4.409, 3.275, 2.701], [11.469, 7.41, 10.604], [2.976, 9.763, 2.206], [0.897, 7.59, 1.699], [6.16, 1.353, 9.722], [10.801, 5.485, 2.727], [11.172, 0.416, 7.165], [8.097, 6.201, 3.235], [6.54, 4.238, 3.224], [1.648, 6.792, 6.923], [1.845, 0.053, 9.198], [3.2, 0.64, 4.019], [9.759, 8.023, 1.512], [10.117, 2.495, 1.814], [9.645, 4.09, 4.478], [11.275, 6.5, 5.678], [7.998, 9.243, 3.365], [2.097, 1.771, 6.699], [9.715, 9.07, 10.211], [3.399, 4.337, 7.552], [8.749, 8.244, 5.509]]}}, "structure_relaxed_by_dft": {"cubic_cell_side_angstrom": 11.593, "positions_angstrom": {"Ba": [[9.546, 1.538, 10.176], [0.603, 9.417, 4.694], [4.578, 5.963, 9.809], [4.883, 10.769, 7.062], [6.476, 9.095, 11.421], [11.384, 11.146, 1.154], [7.398, 3.637, 7.532], [1.754, 4.355, 4.186], [4.454, 6.685, 1.801], [8.081, 5.148, 11.325], [5.52, 6.712, 5.999], [3.946, 0.835, 0.621], [8.702, 0.507, 5.218], [7.395, 0.701, 1.634], [1.291, 3.949, 11.436]], "N": [[2.899, 0.959, 8.015], [1.279, 6.903, 5.246], [1.279, 7.78, 11.521], [9.634, 3.14, 5.815], [2.145, 9.929, 9.66], [0.451, 1.928, 6.918], [11.226, 8.567, 2.184], [0.656, 5.909, 1.988], [11.172, 8.596, 9.378], [6.888, 10.439, 3.717], [2.042, 1.22, 10.402], [0.102, 5.954, 7.261], [3.321, 2.052, 3.144], [7.809, 7.578, 4.152], [4.637, 9.76, 2.247], [0.51, 11.045, 8.248], [7.981, 4.627, 4.118], [6.038, 2.844, 2.391], [3.057, 6.003, 7.328], [2.798, 3.747, 9.047], [10.457, 3.746, 2.914], [10.596, 5.513, 4.485], [9.749, 1.181, 7.665], [7.804, 8.25, 6.834], [10.3, 3.795, 8.543], [9.969, 7.776, 11.402], [9.398, 6.351, 2.127], [8.454, 9.075, 1.782]], "O": [[7.168, 2.71, 9.918], [2.264, 8.288, 2.45], [4.586, 11.513, 4.427], [3.919, 8.3, 11.054], [8.799, 2.863, 0.892], [9.747, 1.088, 2.626], [1.541, 8.398, 7.489], [2.41, 10.152, 0.688], [8.325, 8.628, 9.444], [6.692, 6.589, 8.572], [4.613, 1.993, 10.007], [10.281, 7.761, 5.83], [2.351, 11.016, 3.111], [9.25, 6.311, 8.488], [5.013, 4.307, 7.418], [11.327, 2.174, 0.79], [10.943, 11.159, 5.819], [9.158, 9.567, 4.557], [2.794, 3.236, 6.376], [6.739, 5.684, 2.384], [3.591, 4.139, 1.553], [11.422, 5.866, 9.989], [6.261, 0.922, 8.163], [6.311, 0.291, 10.856], [9.656, 10.546, 10.81], [4.805, 8.993, 4.965], [6.149, 6.638, 11.573], [2.338, 0.771, 5.391], [4.939, 4.514, 3.858]], "Si": [[0.852, 9.394, 8.594], [10.482, 2.708, 7.233], [2.485, 8.989, 11.047], [10.672, 5.424, 8.508], [8.035, 7.445, 8.276], [5.269, 10.059, 3.822], [3.107, 2.135, 9.338], [4.391, 3.271, 2.689], [11.454, 7.399, 10.598], [2.993, 9.753, 2.193], [0.899, 7.576, 1.697], [6.163, 1.446, 9.693], [10.785, 5.471, 2.72], [11.166, 0.402, 7.159], [8.087, 6.184, 3.238], [6.528, 4.222, 3.222], [1.653, 6.78, 6.917], [1.861, 0.038, 9.188], [3.184, 0.651, 4.004], [9.748, 8.019, 1.526], [10.085, 2.484, 1.809], [9.635, 4.066, 4.478], [11.28, 6.479, 5.667], [7.984, 9.226, 3.375], [2.095, 1.772, 6.695], [9.712, 9.065, 10.223], [3.39, 4.339, 7.549], [8.761, 8.239, 5.504]]}}, "run_times": ["melt and quench on the learned potential PET-MAD-S 1.6 (with VASP's single points, to correct its pressure), 6 runs (99 to 102 atoms): 5,665 to 8,464 s each on 4 vCPUs (AMD EPYC).", "r²SCAN+rVV10 relaxation in VASP, 6 runs (99 to 102 atoms): 362 to 2,403 s each on 16 vCPUs (AMD EPYC).", "r²SCAN response to a field in VASP, 4 runs (99 to 102 atoms): 1,705 to 1,899 s each on 16 vCPUs (AMD EPYC).", "r²SCAN+rVV10 force constants in VASP, 4 runs (99 to 102 atoms): 502 to 885 s each on 16 vCPUs (AMD EPYC, Intel Xeon).", "r²SCAN+rVV10 elastic constants in VASP, 6 runs (99 to 102 atoms): 849 to 1,385 s each on 16 vCPUs (AMD EPYC, Intel Xeon).", "HSE06 levels in VASP, 4 runs (99 to 102 atoms): 196 to 296 s each on 16 vCPUs (AMD EPYC, Intel Xeon).", "r²SCAN optical spectrum in VASP, 4 runs (99 to 102 atoms): 685 to 1,189 s each on 16 vCPUs (AMD EPYC)."]}